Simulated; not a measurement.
{"formula": "Ba3WO6", "space_group": "P-1", "property": "lattice thermal conductivity", "of": {"temperature_K": 300}, "method": {"name": "the phonons' Boltzmann equation with three-phonon, four-phonon and isotope scattering, and wave-like tunnelling between branches, on forces from r²SCAN", "program": "The DFT code, phono3py 4.13 and FourPhonon 1.3, with our own scripts for the force constants", "known_error": "In our test of r²SCAN near 300 K on 7 crystals with such strongly damped phonons, it was typically a factor of 1.4 from the measured value, and mostly too low."}, "notes": ["The crystal is taken as perfectly ordered, and any mixing of its elements on one kind of site, as in a solid solution, would usually lower the conductivity, and greatly if their masses differ widely.", "The conductivity is a mean over directions, for the perfect lattice as it is at 0 K, whether or not that survives to this temperature.", "The force constants were fitted to the forces in 142 randomly displaced supercells, with Born charges found by perturbation theory with r²SCAN.", "The strongest bonds set the cubic forces' share, which says little of a loosely held atom.", "The carriers' medians are weighted by the heat that each mode carries, and that of the free path needn't be the product of the other two. These medians follow whichever modes still carry the heat, so more scattering can raise them.", "Branches are counted from the lowest at each wavevector.", "The phonons' mesh has 315 wavevectors, and a listed mode's share of the heat is that of all its equivalent wavevectors together. The modes nearest Γ also stand for the longer waves that the mesh misses, so their shares, and those of the lowest frequencies, depend on the mesh.", "Tunnelling between branches is in the conductivity, and is left out of the shares of the heat and of the medians.", "An element's sites are numbered in the order in which the structure lists them.", "Wavevectors q are in the reciprocal axes of the conventional cell.", "The values leave out spin–orbit coupling.", "The remaining notes are on the crystal's structure and ground state.", "In a wide-gap oxide of Ti, V, Nb, Ta, Mo or W, the gap in r²SCAN is typically 0 to 15% below the measured edge of absorption, by our tests."], "caution": "Some of these results are doubtful; see the notes after them.", "structure": {"cell": {"a": 6.063, "b": 6.541, "c": 8.785, "alpha": 86.46, "beta": 90.06, "gamma": 89.73}, "sites": [["Ba", "2i", 0.2462, 0.2945, 0.2423], ["Ba", "2i", 0.2461, 0.7775, 0.4989], ["Ba", "2i", 0.2488, 0.8219, 0.0348], ["W", "2i", 0.2542, 0.2224, 0.7358], ["O", "2i", 0.0043, 0.0321, 0.729], ["O", "2i", 0.0692, 0.4481, 0.686], ["O", "2i", 0.1975, 0.2331, 0.9531], ["O", "2i", 0.3076, 0.1777, 0.5255], ["O", "2i", 0.4428, 0.9771, 0.7911], ["O", "2i", 0.4831, 0.6198, 0.257]], "relaxed_in": "r²SCAN", "starting_structure": "a calculated one from the Alexandria database"}, "values": {"conductivity_W_per_m_K": 1.1, "conductivity_by_axis_W_per_m_K": {"a": 1.3, "b": 0.84, "c": 1.2}, "principal_conductivities_W_per_m_K": [0.84, 1.2, 1.3], "isotopically_pure_conductivity_W_per_m_K": 1.1, "conductivity_in_100_nm_grains_W_per_m_K": 1.0, "conductivity_by_axis_within_one_100_nm_grain_W_per_m_K": {"a": 1.2, "b": 0.78, "c": 1.1}, "frequency_below_which_heat_is_carried_in_100_nm_grains_cm-1": {"50%": 45, "90%": 334}, "percent_of_heat_by_the_lowest_three_branches_in_100_nm_grains": 56, "lattice_thermal_diffusivity_mm2_per_s": 0.56, "isochoric_heat_capacity_MJ_per_m3_K": 1.99, "heat_carriers": {"median_free_path_nm": 6.9, "median_speed_km_per_s": 2.1, "median_lifetime_ps": 3.3, "percent_of_heat_capacity_that_carries_half_the_heat": 0.86}, "frequency_below_which_heat_is_carried_cm-1": {"50%": 40, "90%": 319}, "percent_of_heat_by_frequency_cm-1": {"0 to 50": 61, "50 to 100": 18, "100 to 150": 7, "150 to 200": 2, "200 to 250": 0, "250 to 300": 1, "300 to 350": 3, "350 to 400": 3, "400 to 450": 2, "over 450": 3}, "percent_of_heat_by_branch": {"1": 18, "2": 25, "3": 19, "4": 4, "5": 3, "6": 3, "7 to 60": 29}, "modes_that_carry_the_most_heat": [{"branch": 3, "at": "q = (0, 0, 1/5)", "equivalent_wavevectors": 2, "frequency_cm-1": 35, "speed_km_per_s": 4.4, "lifetime_ps": 9.3, "percent_of_heat": 4.0}, {"branch": 2, "at": "q = (1/9, 0, 0)", "equivalent_wavevectors": 2, "frequency_cm-1": 15, "speed_km_per_s": 2.8, "lifetime_ps": 24, "percent_of_heat": 3.1}, {"branch": 2, "at": "q = (0, 1/7, 0)", "equivalent_wavevectors": 2, "frequency_cm-1": 17, "speed_km_per_s": 2.9, "lifetime_ps": 16, "percent_of_heat": 2.9}, {"branch": 3, "at": "q = (1/9, 0, 0)", "equivalent_wavevectors": 2, "frequency_cm-1": 27, "speed_km_per_s": 4.5, "lifetime_ps": 8.8, "percent_of_heat": 2.9}, {"branch": 2, "at": "q = (0, 0, 1/5)", "equivalent_wavevectors": 2, "frequency_cm-1": 18, "speed_km_per_s": 2.5, "lifetime_ps": 16, "percent_of_heat": 2.1}, {"branch": 3, "at": "q = (0, 1/7, 0)", "equivalent_wavevectors": 2, "frequency_cm-1": 29, "speed_km_per_s": 3.9, "lifetime_ps": 5.9, "percent_of_heat": 1.9}, {"branch": 1, "at": "q = (1/9, 0, 0)", "equivalent_wavevectors": 2, "frequency_cm-1": 14, "speed_km_per_s": 2.5, "lifetime_ps": 18, "percent_of_heat": 1.9}, {"branch": 2, "at": "q = (1/9, 1/7, 0)", "equivalent_wavevectors": 2, "frequency_cm-1": 18, "speed_km_per_s": 2.6, "lifetime_ps": 14, "percent_of_heat": 1.6}], "heat_capacity_weighted_anharmonic_linewidth_percent_of_frequency": 6.8, "cubic_forces_at_classical_thermal_displacements_percent_of_harmonic": 17, "four_phonon_percent_of_heat_carrying_phonons_scattering": 13, "tunnelling_percent_of_conductivity": 37}, "ground_state": {"method": "r²SCAN", "program": "dft", "energy_above_hull_meV_per_atom": 37, "magnetic_order": "none"}, "notes_on_the_results": {"notes": ["The direction of the lowest principal value lies 6° from b.", "The conductivity would be 10% higher without four-phonon scattering, and unchanged in the relaxation-time approximation.", "Our own correction for the longest sound waves, which phono3py's mesh samples poorly, gives 10% of the conductivity.", "The grains' walls are taken to scatter every phonon. The conductivity in grains includes 0.42 W/(m K) of tunnelling, which was calculated again with the walls' scattering added to the modes' widths. The values by axis within one grain include tunnelling.", "Tunnelling isn't calculated again for the mean values without four-phonon scattering and with one isotope of each element, but is held at 0.42 W/(m K).", "By the fitted force constants, the lowest optical mode at Γ is 54 cm⁻¹, with 66% of its kinetic energy on Ba (32% on Ba3 and 20% on Ba2), 22% on W and 12% on O; and the lowest mode of the waves that double the cell, at q = (0, 1/2, 0), is 18 cm⁻¹, with 72% of its kinetic energy on Ba (32% on Ba3 and 23% on Ba1), 15% on W and 13% on O. Under 40 cm⁻¹ the fit can be off by tens of cm⁻¹, and can hide a weak instability. A mode can be low because its atoms are heavy, so these shares needn't show which atom is held most loosely.", "At 300 K its phonons are strongly damped. Heat then also shifts their frequencies, which is left out, and can change the value by a third or more.", "A separate calculation of its harmonic spectrum, by frozen waves, found no imaginary mode at its own wavevectors.", "The remaining notes are on the crystal's structure and ground state.", "The crystal lies 37 meV per atom above another structure of this formula, one built by analogy with a form of Sr₃WO₆, in space group P1."]}, "run_times": {"this_property": ["Drawing of randomly displaced supercells: 3 s on 4 vCPUs (Intel Xeon).", "r²SCAN single point, 102 runs: from 10 s (80 atoms, 4 k-points) to 31 s (100 atoms, 6 k-points) on 16 vCPUs (AMD EPYC), summing to 26 min.", "r²SCAN single point, 44 runs: from 14 s to 26 s (both of those: 60 atoms, 4 k-points) on 4 vCPUs (AMD EPYC), summing to 17 min.", "r²SCAN DFPT permittivity and Born charges with their ground state (20 atoms, 32 k-points, further k-points of its own for the field's response): 28 s on 16 vCPUs (AMD EPYC).", "phono3py and FourPhonon, phonon Boltzmann transport with three-phonon scattering and randomly sampled four-phonon processes, after a fit of force constants to given forces (20 atoms, 315 three-phonon q-points): 15 min on 16 vCPUs (AMD EPYC).", "Together these used 12 vCPU-hours."]}}